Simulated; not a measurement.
{"formula": "TiPtGe", "space_group": "F-43m", "property": "Seebeck coefficient against doping and temperature", "of": {"carriers": "holes"}, "method": {"name": "Boltzmann equation at a constant relaxation time, on HSE06's bands with spin–orbit coupling", "program": "The DFT code and BoltzTraP2 26.3.1", "known_error": "In our tests on 16 doped crystals with gaps under 1 eV in r²SCAN, it missed 66 measured coefficients by 20 μV/K in the median, and nine in ten by under 70. Our tests had bands that were fitted to HSE06's levels at fewer k-points."}, "notes": ["In an intermetallic compound of a transition metal, HSE06 can make the gap far too wide.", "Each mass is that of one parabolic band with as many holes and the same conductivity or Seebeck coefficient.", "While one sign of carrier conducts, the coefficient depends on how the relaxation time changes with energy, and not on its length. The second set of values has scattering in proportion to the density of states, which in doped crystals missed measurements by more, nearly always falling short, and sometimes had the wrong sign.", "Doping only moves the Fermi level in the static crystal's bands, which is crude at 10²¹ per cm³. Phonon drag and polarons are left out, and whether the crystal can be so doped or so heated isn't calculated.", "The remaining notes are on the crystal's structure and ground state.", "In an intermetallic compound, boride, carbide or silicide of a transition metal, the gap in r²SCAN can be too wide as well as too narrow.", "With spin–orbit coupling a gap in r²SCAN is usually too narrow, so it needn't be nearer the real one than the gap without."], "caution": "Some of these results are doubtful; see the notes after them.", "structure": {"cell": {"a": 5.948}, "sites": [["Ti", "4a", 0, 0, 0], ["Pt", "4c", 0.25, 0.25, 0.25], ["Ge", "4b", 0.5, 0.5, 0.5]], "relaxed_in": "r²SCAN", "starting_structure": "a calculated one from the Materials Project"}, "values": {"net_doping_per_cm3": [1e+18, 1e+19, 1e+20, 1e+21], "seebeck_coefficient_microvolt_per_K": {"300 K": [590, 393, 204, 69], "600 K": [688, 490, 296, 127], "900 K": [747, 552, 356, 176]}, "seebeck_coefficient_with_scattering_by_density_of_states_microvolt_per_K": {"300 K": [539, 342, 157, 38], "600 K": [629, 432, 238, 77], "900 K": [682, 485, 289, 112]}, "conductivity_over_relaxation_time_1e18_per_ohm_m_s": {"300 K": [0.023, 0.23, 2.3, 21], "600 K": [0.022, 0.22, 2.2, 20], "900 K": [0.02, 0.2, 2.0, 19]}, "undoped_seebeck_coefficient_microvolt_per_K": {"900 K": 84}, "undoped_seebeck_coefficient_with_scattering_by_density_of_states_microvolt_per_K": {"900 K": 496}, "undoped_conductivity_over_relaxation_time_1e18_per_ohm_m_s": {"900 K": 0.0015}, "undoped_carriers_of_each_sign_per_cm3": {"900 K": 4e+16}, "fermi_level_below_the_valence_band_top_eV": {"300 K": [-0.11, -0.05, 0.02, 0.15], "600 K": [-0.28, -0.16, -0.04, 0.14], "900 K": [-0.48, -0.3, -0.12, 0.1]}, "conductivity_mass_in_electron_masses": {"300 K": [1.2, 1.2, 1.2, 1.3], "600 K": [1.3, 1.3, 1.3, 1.4], "900 K": [1.4, 1.4, 1.4, 1.5]}, "seebeck_mass_in_electron_masses": {"300 K": [2.1, 2.1, 2.1, 2.4], "600 K": [2.3, 2.3, 2.3, 2.4], "900 K": [2.4, 2.4, 2.4, 2.6]}, "highest_power_factor_over_relaxation_time_1e10_W_per_m_K2_s": {"300 K": 11, "600 K": 33, "900 K": 60}, "doping_at_that_power_factor_per_cm3": {"300 K": 3e+20, "600 K": 1e+21, "900 K": 1e+21}, "seebeck_coefficient_at_that_power_factor_microvolt_per_K": {"300 K": 127, "600 K": 127, "900 K": 176}, "gap_of_these_bands_eV": 1.52}, "ground_state": {"method": "r²SCAN", "program": "dft", "energy_above_hull_meV_per_atom": 0, "magnetic_order": "none"}, "notes_on_the_results": {"notes": ["HSE06's levels were calculated at every k-point. A rough fit to them, from r²SCAN's bands, served only to choose the first of those k-points.", "The bands have a gap of 1.52 eV, against a gap of 0.96 eV in r²SCAN with spin–orbit coupling.", "Within 0.3 eV of their top, the valence bands have maxima at Γ (one valley, shared by 2 bands).", "The sums count the calculated bands' states within 1.2 eV of the band edges, with BoltzTraP2's limit on the Fermi function's argument (fd._FD_XMAX) set to 60. For the second set, our script finds the mean squared velocity at each energy in bins of 0.005 meV, on up to eight randomly shifted k-meshes.", "BoltzTraP2 interpolated the bands from 138 k-points that symmetry leaves distinct, and misses further points near the edges by about 1 meV. As a check, the sums were repeated with those further points in the interpolation, with other random shifts. That changes the given tables of Seebeck coefficients and conductivities by 1% or less, with a coefficient's size taken as at least 86 μV/K and at most 500.", "The undoped values hang on the gap, and the coefficient above all on the assumption that electrons and holes have the same relaxation time. At 900 K they hold only for a perfect crystal, since a real one's defects can outnumber so few carriers. At 300 and 600 K so few carriers cross the gap that they aren't given.", "The highest power factor is sought among the dopings of 10¹⁷ to 10²¹ per cm³ that give the coefficient the carriers' own sign, and leave the Fermi level within 0.5 eV of the gap. At 600 and 900 K it is still rising at one of those limits."]}, "run_times": {"this_property": ["r²SCAN+SOC single point with band energies, 7 runs (3 atoms, 6×6×6 k-mesh): from 8 s (bands at 10 k-points) to 16 s (bands at 82 k-points) on 4 vCPUs (AMD EPYC), summing to 75 s.", "Gaussian-process model of a hybrid's correction to the bands, 5 runs: 1 to 3 s each on 4 vCPUs, summing to 9 s.", "HSE06+SOC single point with band energies, 7 runs (3 atoms, 5×5×5 k-mesh, light settings): from 38 s (bands at 20 k-points) to 3.4 min (bands at 214 k-points) on 16 vCPUs, summing to 8.1 min.", "BoltzTraP2, band interpolation and Boltzmann transport, 2 runs (3 atoms, 14 bands): 38 s (178 irreducible k-points) and 39 s (138 irreducible k-points) on 4 vCPUs (Intel Xeon).", "BoltzTraP2, band interpolation and search for valleys (3 atoms, 14 bands, 138 irreducible k-points): 6 s on 4 vCPUs (Intel Xeon).", "Together these used 2.3 vCPU-hours."]}}